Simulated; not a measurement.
{"formula": "Y2Al2Ge2C", "space_group": "I4/mmm", "property": "electric field gradients and quadrupole couplings", "method": {"name": "r²SCAN", "program": "dft", "known_error": "In our tests on 74 crystals, 83 quadrupole couplings of various elements lay typically 10% from the measured ones, and within 25% four times in five, though small ones can be far off."}, "notes": ["The gradients are for atoms at rest. Vzz is the tensor's principal value of largest size. A coupling is the size of eQVzz/h, for the isotope's tabulated quadrupole moment Q (Stone, IAEA, INDC(NDS)-0833, 2021)."], "caution": "Some of these results are doubtful; see the notes after them.", "values": {"sites": {"Y": {"Vzz_1e21_V_per_m2": -5.38, "asymmetry": 0.0}, "Al": {"Vzz_1e21_V_per_m2": -3.92, "asymmetry": 0.69, "Vzz_axis": "at right angles to c (towards a neighbouring C)", "isotope": "27Al", "quadrupole_coupling_size_MHz": 13.9, "highest_NQR_line_MHz": 3.87}, "Ge": {"Vzz_1e21_V_per_m2": 3.27, "asymmetry": 0.0, "isotope": "73Ge", "quadrupole_coupling_size_MHz": 15.5, "highest_NQR_line_MHz": 2.58}, "C": {"Vzz_1e21_V_per_m2": -2.13, "asymmetry": 0.0}}}, "structure": {"cell": {"a": 4.122, "c": 14.9}, "sites": [["Y", "4e", 0, 0, 0.1606], ["Al", "4c", 0, 0.5, 0], ["Ge", "4e", 0, 0, 0.3684], ["C", "2a", 0, 0, 0]], "relaxed_in": "r²SCAN", "starting_structure": "a calculated one from the Alexandria database"}, "ground_state": {"method": "r²SCAN", "program": "dft", "energy_above_hull_meV_per_atom": 46, "magnetic_order": "none"}, "notes_on_the_results": {"notes": ["By Löwdin's projections, Al's p orbital along the axis of Vzz holds 0.57 electrons, and the two across it 0.59 each on average. These counts move charge from anions to cations, so they compare only between sites with like neighbours, and to about 0.03 electron. In our tests an imbalance of under 0.2 electron followed the gradient poorly.", "At Y, Ge and C, a coarser mesh of k-points may change the gradient by up to a quarter, or by 0.04 × 10²¹ V/m² where it is small."]}, "run_times": {"this_property": ["r²SCAN single point with electric field gradients (7 atoms, 3,087 k-points): 11 s on 16 vCPUs (AMD EPYC).", "r²SCAN single point with electric field gradients (7 atoms, 1,728 k-points): 17 s on 4 vCPUs (AMD EPYC).", "r²SCAN single point (7 atoms, 800 k-points): 14 s on 4 vCPUs (AMD EPYC).", "Together these used 5.0 vCPU-minutes."]}}